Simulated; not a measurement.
{"fragment": "Hf(HF)NF", "formula": "HfHNF2", "face": "HfN(100)", "about": "Part of a network of reactions for the thermal atomic layer deposition of HfN on itself. The slab was cut from the crystal at rev-vdW-DF2's lattice (a = 4.529 Å), and is 6.9 Å thick, with its lowest 50% of atoms held and Hf and N outermost. In rev-vdW-DF2 it had the lowest surface energy of 6 endings with the film's own formula, of 6 low-index faces that aren't polar, each in its smallest cell. In rev-vdW-DF2's tests of this slab with Cl, CO and an adatom, a finer k-mesh than the energies' moved an energy of adsorption by up to 0.02 eV (1.1%), a wider cell (where the site was the same) by 0.01 eV (0.6%), and more held layers by 0.07 eV (3.0%), where the percentages are of those energies' mean size. Its low work function can bring the program's warning of density in the vacuum, but 7.5 Å more vacuum moved the energies of NH₃, NH₂ and Br by at most 0.001 eV (0.1% of their binding). Vibrations are taken on a rigid slab, so by the reduced mass the stretch of a bond to one of its N, other than H's, can be a quarter or more too low.", "method": "Plane-wave PAW DFT. rev-vdW-DF2 made the structures and vibrations, from starts that learned potentials proposed, and r²SCAN+rVV10, optB88-vdW and RPBE are single points on those structures. optB88-vdW is close kin to rev-vdW-DF2, so their agreement shows little, and RPBE has no dispersion, so it binds large fragments too weakly. A star marks what is adsorbed. Each fragment is alone in its cell on a clean face, where a film that grows is crowded and rough. Energies are electronic, with no zero-point energy unless they say so. The slab is Hf40N40, with its lowest 40 atoms held, in a cell of 1.03 nm² by 25 Å, with a dipole correction. Its k-mesh is 2×2 shifted for structures and 3×3 for energies, which are extrapolated from a Gaussian smearing of 0.2 eV. Each energy had a search for lower electronic states. rev-vdW-DF2's also tested for a magnet, and the other methods have spin only where it found one. Free molecules and solids were relaxed in rev-vdW-DF2 too, in cells and meshes of their own, and each method has one cutoff for them and the slab. Atoms count as bonded within 1.22 times the sum of their covalent radii plus 0.1 Å, and hollows of different stacking aren't told apart. Wavenumbers are with the slab held still, so by the reduced mass the stretch of a bond to one of its atoms is too low, by up to about half where that atom is much the lighter.", "search": "The learned potential PET-MAD relaxed 112 starts, which were made by docking it at random sites. It then tried 64 changes to the lowest. Another learned potential relaxed 144 more starts. DFT relaxed 4 of the proposed structures.", "known_errors": ["Against 9 binding energies of H, O and small molecules on Ru, Rh and Ir, derived from measurements, the mean absolute error was 0.33 eV (29% of the mean size) in rev-vdW-DF2, 0.49 (43%) in r²SCAN+rVV10, 0.33 (29%) in optB88-vdW and 0.29 (25%) in RPBE. In rev-vdW-DF2, all of them were too strong. RPBE's error is mostly that of NH₃ and two alkanes, which it binds too weakly or not at all. In rev-vdW-DF2, 7 differences between them of over 0.2 eV (0.61 on average) were 25% off, and 100% had the right sign. So rev-vdW-DF2 missed our pass mark (0.2 eV and 25%, with differences under 50% off and 85% right in sign). Trends between faces are barely tested. No measured case had a halogen, a precursor or a large ligand, or was on Mo or a compound.", "In all 26 whole reactions that were checked against tabulated enthalpies (of metal halides, carbonyls and RuO₄), all four methods put the way from the gaseous precursor to the film too far uphill, by a mean 1.6 to 1.9 eV a molecule (47% to 57% of the mean size). Their spread doesn't show this error, and how it's shared among the steps is unknown.", "A random 75 early fragments were searched again, about three times as hard and from another seed. In rev-vdW-DF2 that found a state over 0.1 eV lower (3% of a mean formation energy) in 6 of them, by at most 0.8 eV. The larger ones among them had had about 50 to 65 starts on PET-MAD, where later ones have 112."], "first_starts_that_became_something_else_on_PET-MAD": {"Hf(NH)F2*": 46, "HfNF2* + H*": 38, "HfHNF2*": 23}, "formation_energy_eV": {"reaction": "Hf(solid) + 2 HF(g) + NH3(g) → Hf(HF)NF* + 2 H2(g)", "rev-vdW-DF2": -3.09, "r²SCAN+rVV10": -3.63, "optB88-vdW": -3.51, "RPBE": -2.22, "range": "1.41 eV, 45% of their mean size (0.54 eV without RPBE)", "signs": "agree"}, "in_rev-vdW-DF2": {"bonded": "Hf to 4 Hf and 1 N; F to 1 Hf; N to 1 Hf", "bonds_to_the_slab_Å": {"Hf1–N(s)": [2.13], "Hf1–Hf(s)": [2.99, 3.2, 3.21, 3.26], "F4–Hf(s)": [2.17], "N5–Hf(s)": [1.96]}, "own_bonds_Å": {"Hf1–F2": 2.29, "F2–H3": 1.0, "Hf1–F4": 2.45, "Hf1–N5": 1.9}, "bader_charge_e": -0.9, "bader_charges_e": {"Hf1": 1.4, "F2": -0.75, "H3": 0.72, "F4": -0.81, "N5": -1.45}, "work_function_eV": {"clean": 2.87, "with_it": 3.75}, "d_band_centre_of_the_bonded_atoms_when_clean_eV": 1.44, "largest_move_of_a_slab_atom_Å": 0.37, "wavenumbers_cm-1": "40 76 96 110 114 145 175 215 292 411 635 754 814 1020 2749", "poses_and_their_eV_above_it_on_the_structures_mesh": [["Hf to 4 Hf and 1 N; F to 1 Hf; N to 1 Hf", 0.0], ["Hf to 4 Hf and 1 N; F to 1 Hf; N to 1 Hf", 0.33]], "structure_Å": "Hf1 0.00 0.00 2.14; F2 1.06 -0.54 4.10; H3 1.77 -0.89 3.50; F4 2.19 -1.10 2.13; N5 -1.70 0.85 2.13; Hf(s) 2.17 -1.09 -0.05; Hf(s) -0.99 -2.12 -0.05; Hf(s) 1.11 2.07 -0.05; Hf(s) -2.05 1.03 0.21; N(s) 0.08 -0.04 0.01"}, "doubts": ["Some of these results are doubtful; see the notes after them."], "notes_on_the_results": {"doubts": ["In DFT 1 of its 4 starts didn't stay whole, and the lowest of those became HfHNF2*, so this minimum may be a high and short-lived one, whose energy is no guide to how strongly the face binds it."]}, "run_times": ["a search for a fragment's poses with the learned potential PET-MAD (85 atoms): 485 s on 16 vCPUs (Intel Xeon).", "relaxations with a learned potential, and not DFT (85 atoms): 11 s on one shared H100.", "rev-vdW-DF2 relaxation of a slab, 5 runs (80 to 85 atoms): 41 to 941 s each on 16 vCPUs (AMD EPYC, Intel Xeon).", "rev-vdW-DF2 single point on a slab, with a search for lower electronic states, 3 runs (80 to 85 atoms): 50 to 641 s each on 16 vCPUs (AMD EPYC, Intel Xeon).", "r²SCAN+rVV10 single point on a slab, with a search for lower electronic states, 2 runs (80 to 85 atoms): 185 to 333 s each on 16 vCPUs (AMD EPYC, Intel Xeon).", "optB88-vdW single point on a slab, with a search for lower electronic states, 2 runs (80 to 85 atoms): 68 to 119 s each on 16 vCPUs (AMD EPYC, Intel Xeon).", "RPBE single point on a slab, with a search for lower electronic states, 2 runs (80 to 85 atoms): 60 to 87 s each on 16 vCPUs (AMD EPYC).", "rev-vdW-DF2 force constants of an adsorbate by finite differences in the DFT code (85 atoms): 989 s on 16 vCPUs (Intel Xeon)."]}